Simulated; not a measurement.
{"formula": "K3Sc3NpTe8", "space_group": "R-3m", "property": "electric field gradients and quadrupole couplings", "method": {"name": "r²SCAN+rVV10", "program": "dft", "known_error": "In our tests on 74 crystals, none a known magnet or with a U, 83 quadrupole couplings lay typically 10% from the measured ones, but small ones can be far off, and in four salts with nearly degenerate d orbitals Fe's Mössbauer splittings were mostly 1.6 to 3 times too large."}, "notes": ["The gradients are for atoms at rest. Vzz is the tensor's principal value of largest size. A coupling is the size of eQVzz/h, for the isotope's tabulated quadrupole moment Q (Stone, IAEA, INDC(NDS)-0833, 2021). A site's number counts its element's sites in the structure's order.", "Spin–orbit coupling is left out, which can move the gradients at and beside Np and Te. In our tests it moved some heavy elements' by next to nothing, and Bi's in Bi₂Se₃ by over half.", "The gradients are those of the magnetic state, whose order, uneven filling of the orbitals or slight distortion can give a site a gradient or an asymmetry that the structure's symmetry forbids. Where it makes a site's atoms differ, the largest is given. An NQR line leaves out the hyperfine field of that order, which would split it.", "The remaining notes are on the crystal's structure and ground state.", "A partly filled 5f shell has several states in r²SCAN, and a calculation can end in one that is up to 0.1 eV per atom above the lowest, with another gap and another ranking of the magnetic orders.", "The ground state's moments on neptunium are the spins alone, without the orbital moments that spin–orbit coupling brings. The real moments on neptunium, and their order, may be quite different, or they may vanish.", "With moments on an open 5f shell, the gap in r²SCAN+rVV10 was typically one to two thirds of HSE06's in our tests, both without spin–orbit coupling, which may narrow them.", "With spin–orbit coupling a gap in r²SCAN+rVV10 is usually too narrow, so it needn't be nearer the real one than the gap without.", "r²SCAN+rVV10 can choose the wrong magnetic order, or give one to a crystal that really has none."], "caution": "The crystal's structure or ground state is in some doubt; see the notes after the results.", "values": {"sites": {"K": {"Vzz_1e21_V_per_m2": -1.05, "asymmetry": 0.5, "isotope": "39K", "quadrupole_coupling_size_MHz": 1.53, "highest_NQR_line_MHz": 0.797}, "Sc": {"Vzz_1e21_V_per_m2": -0.39, "asymmetry": 0.05, "Vzz_axis": "at 46° to its shortest bond (to Te)", "isotope": "45Sc", "quadrupole_coupling_size_MHz": 2.05, "highest_NQR_line_MHz": 0.439}, "Np": {"Vzz_1e21_V_per_m2": null}, "Te1": {"Vzz_1e21_V_per_m2": -1.42, "asymmetry": 0.0}, "Te2": {"Vzz_1e21_V_per_m2": -4.05, "asymmetry": 0.24}}}, "structure": {"cell": {"a": 8.536, "c": 24.437}, "sites": [["K", "9d", 0.5, 0, 0.5], ["Sc", "9e", 0.5, 0, 0], ["Np", "3a", 0, 0, 0], ["Te", "6c", 0, 0, 0.2667], ["Te", "18h", 0.1603, 0.8397, 0.5981]], "relaxed_in": "r²SCAN+rVV10", "starting_structure": "a calculated one from the Alexandria database"}, "ground_state": {"method": "r²SCAN+rVV10", "program": "dft", "energy_above_hull_meV_per_atom": 29, "magnetic_order": "ferromagnetic", "kind_of_order_is_decided_in_this_method": false}, "notes_on_the_results": {"notes": ["In 10²¹ V/m², Vzz comes out as +5.2 (asymmetry 0.00) at Np. That isn't given as a value, since the f shell may be partly filled, and this calculation can't be relied on for which of its orbitals are filled.", "Among the atoms of Sc, Vzz lies along 3 different directions.", "The remaining notes are on the crystal's structure and ground state.", "The magnetic order is undecided, since the states that were compared may fill their orbitals differently."]}, "run_times": {"this_property": ["r²SCAN+rVV10 single point with electric field gradients (15 atoms, 108 k-points, spin-polarised): 52 s on 16 vCPUs (Intel Xeon)."]}}